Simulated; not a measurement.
{"formula": "AuCrSnS3", "space_group": "Cmcm", "property": "relaxed structure and formation energy", "method": {"name": "r²SCAN", "program": "dft", "known_error": "On compounds other than oxides and halides in our tests, it missed measured formation enthalpies by 0.06 eV per atom and volumes by 1.6% on average. Its competing phases and elements may have used any of our builds. Put on one zero, their energies agreed within 0.13 meV per atom in nine of ten, but about one magnetic run in fifty ended in another state."}, "notes": ["A learned potential took the relaxation's first steps, and DFT finished it. No distortion of lower symmetry was looked for, except any that an order of spins or orbitals brings, so the crystal may be unstable against one.", "The values with spin–orbit coupling rest on a further run, with no atom moved and the spins started along c. All the others leave it out.", "The hull is built from a list of measured and predicted phases of these elements, in the same method. Most of those were relaxed by a learned potential and then loosely by DFT, which in a few left the potential's cell as it was.", "In our tests the cohesive energies of 22 transition metals missed by 0.4 eV per atom on average, and a compound carries its elements' errors in proportion.", "A label such as S1 counts that element's sites, in the structure's order.", "Our list of phases has no other structure of this formula, so none was compared.", "Its gap is called direct or indirect in the zone of the magnetic cell, which is twice as large as the crystal's primitive cell and folds its bands.", "r²SCAN can choose the wrong magnetic order, or give one to a crystal that really has none."], "caution": "Some of these results are doubtful; see the notes after them.", "structure": {"cell": {"a": 3.634, "b": 14.155, "c": 9.679}, "sites": [["Au", "4c", 0, 0.3336, 0.25], ["Cr", "4a", 0, 0, 0], ["Sn", "4c", 0, 0.6766, 0.25], ["S", "4c", 0, 0.043, 0.25], ["S", "8f", 0, 0.3865, 0.02]], "relaxed_in": "r²SCAN", "before_relaxation": {"source": "a calculated one from the Open Quantum Materials Database", "space_group": "Cmcm", "cell": {"a": 3.64, "b": 14.415, "c": 9.625}, "sites": [["Au", "4c", 0, 0.3287, 0.25], ["Cr", "4a", 0, 0, 0], ["Sn", "4c", 0, 0.6734, 0.25], ["S", "4c", 0, 0.0417, 0.25], ["S", "8f", 0, 0.3895, 0.0205]]}}, "values": {"formation_energy_eV_per_atom": -0.589, "energy_above_hull_meV_per_atom": 78, "cohesive_energy_eV_per_atom": 3.76, "band_gap_eV": 0.51, "gap_is_direct": false, "least_direct_gap_eV": 0.86, "density_g_per_cm3": 6.19, "volume_Å3_per_atom": 20.75, "magnetic_order": "antiferromagnetic", "kind_of_order_is_decided_in_this_method": true, "net_moment_μB_per_formula_unit": 0.0, "formation_energy_with_spin_orbit_eV_per_atom": -0.583, "band_gap_with_spin_orbit_eV": 0.45, "dimensions_of_bonding": 3, "is_polar": false, "nearest_neighbours_Å": {"Au–S": 2.35, "Cr–S": 2.43, "Sn–S": 2.62}, "neighbours": {"Au": "2 S at 2.35 Å (143° apart) and 2 Sn at 2.87 Å [2 more S at 3.48 Å]", "Cr": "6 S (4 at 2.43 and 2 at 2.50 Å) [CrS₆ octahedron, angles 83 to 97°]", "Sn": "4 S (2 at 2.62 and 2 at 2.76 Å) and 2 Au at 2.87 Å [SnS₄, all to one side, with angles of 77, 88 and 142°]", "S1": "2 Cr at 2.50 Å and 2 Sn at 2.62 Å", "S2": "1 Au at 2.35 Å, 2 Cr at 2.43 Å and 1 Sn at 2.76 Å"}, "shortest_distances_of_other_pairs_Å": {"Au–Au": 3.63, "Cr–Cr": 3.63, "Sn–Sn": 3.63, "Au–Cr": 3.84, "Cr–Sn": 3.92}, "lowest_mixture_of_other_formulas": [{"formula": "AuCrS2", "space_group": "R-3m", "share_of_atoms": 0.667, "formation_energy_eV_per_atom": -0.756}, {"formula": "SnS", "space_group": "Pnma", "share_of_atoms": 0.333, "formation_energy_eV_per_atom": -0.488, "structure_is_from": "the Materials Project"}], "energy_above_that_mixture_meV_per_atom": 78}, "notes_on_the_results": {"notes": ["Through its 6 S, Cr shares edges with 2 Cr and 4 Sn, and corners with 2 Cr (Cr–S–Cr 152°). Through its 4 S, Sn shares edges with 4 Cr, and corners with 2 Sn (Sn–S–Sn 88°). That count leaves out Au.", "The formation energy is relative to fcc Au, antiferromagnetic bcc Cr, grey Sn and orthorhombic S₈.", "Without a U, the gap in r²SCAN of a compound with moments on an open d shell can be several times too narrow."]}, "run_times": {"relaxation_and_ground_state": ["The learned potential PET-OMat, first guess at the structure, which DFT may not use (12 atoms): 6 s on 4 vCPUs (Intel Xeon).", "r²SCAN single point, 2 runs (12 atoms): 13 s (40 k-points, spin-polarised) and 15 s (180 k-points, light settings) on 4 vCPUs (AMD EPYC).", "r²SCAN single point, 14 runs (spin-polarised): from 11 s (12 atoms, 180 k-points, light settings) to 61 s (48 atoms, 48 k-points, light settings) on 16 vCPUs (AMD EPYC), summing to 6.7 min.", "r²SCAN relaxation (12 atoms, 160 k-points, spin-polarised, 6 steps): 23 s on 16 vCPUs (AMD EPYC).", "r²SCAN single point with band energies, 6 runs (24 atoms, spin-polarised): from 19 s (32 k-points, bands at 15 k-points) to 61 s (216 k-points, bands at 76 k-points) on 16 vCPUs (AMD EPYC), summing to 4.2 min.", "r²SCAN+SOC single point with band energies (24 atoms, 32 k-points, bands at 15 k-points): 4.8 min on 16 vCPUs (AMD EPYC).", "Together these used 4.3 vCPU-hours."]}}